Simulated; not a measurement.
{"formula": "Sc2ZrPdCu2Al3", "space_group": "Amm2", "property": "Bader charges", "method": {"name": "r²SCAN, with Bader's analysis of the density", "program": "our DFT code", "known_error": "In our tests on over 100 crystals, our DFT code's and VASP's mean charges of an element differed by 0.01 e in the median, and by about 0.3 e at most, in perchlorates, where our DFT code's match a calculation with all the electrons."}, "notes": ["Sites are numbered by element in the order of the structure's list, and are given only where an element's atoms differ by 0.05 e or more.", "A Bader charge is not an oxidation state: in a salt it's usually smaller, and in an alloy it also counts how the atoms share the space.", "Our own script averages the atoms' charges, and gives any maximum of the density on a bond between two like atoms of a non-metal or metalloid to those atoms.", "Electrons between the atoms, as in an electride, count as an atom's unless the density has a maximum there."], "structure": {"cell": {"a": 4.092, "b": 11.395, "c": 6.548}, "sites": [["Sc", "4d", 0, 0.2114, 0], ["Zr", "2a", 0, 0, 0.3683], ["Pd", "2a", 0, 0, 0.7968], ["Cu", "4e", 0.5, 0.167, 0.2908], ["Al", "2b", 0.5, 0, 0.0393], ["Al", "4e", 0.5, 0.1223, 0.6653]], "relaxed_in": "r²SCAN", "starting_structure": "a calculated one from the Open Quantum Materials Database"}, "values": {"mean_charges_e": {"Sc": 1.56, "Zr": 1.41, "Pd": -3.18, "Cu": -2.13, "Al": 0.97}, "charges_of_unlike_sites_e": {"Al1": 1.01, "Al2": 0.95}, "mean_basin_volumes_Å3": {"Sc": 11.5, "Zr": 15.8, "Pd": 29.9, "Cu": 24.2, "Al": 11.8}}, "ground_state": {"method": "r²SCAN", "program": "our DFT code", "energy_above_hull_meV_per_atom": 20, "magnetic_order": "none"}, "run_times": {"this_property": ["Our DFT code, r²SCAN single point with Bader charges (9 atoms, 648 k-points): 62 s on 4 vCPUs (AMD EPYC)."]}}